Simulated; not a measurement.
{"material": "amorphous Zr₇₆Hf₁₂Ti₁₂ oxide", "nominal_atomic_percent": {"Hf": 4.0, "O": 66.67, "Ti": 4.0, "Zr": 25.33}, "how_its_cells_were_made": "The learned potential PET-MAD-S 1.6 cooled 6 melts of about 100 atoms (starting temperature 3200 to 3700 K) at 70 to 240 K/ps, with its pressure corrected to DFT's, to 45% of their starting temperature, and then to 300 K in a few ps. VASP, in r²SCAN+rVV10 without spin, then relaxed each glass's atoms and volume at 0 K. Springs kept the hot anions from pairing. So fast a quench leaves more disorder than a real glass has, and the composition may really crystallise or unmix.", "cell": "Number 6 of 6. One cell's values scatter about the glass's.", "atoms_in_the_cell": {"Hf": 4, "O": 66, "Ti": 4, "Zr": 25}, "structure": {"method": "A learned potential's quench, last relaxed in r²SCAN+rVV10 by our DFT code.", "cubic_cell_side_angstrom": 10.577, "positions_angstrom": {"Hf": [[4.69, 0.74, 0.97], [8.78, 6.28, 3.7], [5.46, 6.24, 7.74], [9.55, 2.96, 3.47]], "O": [[9.21, 5.99, 8.0], [1.69, 5.48, 4.82], [6.2, 3.29, 4.25], [10.49, 6.97, 0.47], [9.94, 8.38, 8.25], [10.35, 0.99, 3.51], [2.62, 0.89, 0.41], [8.02, 7.45, 2.19], [5.17, 7.11, 10.3], [4.37, 7.99, 8.19], [2.79, 7.39, 3.33], [7.1, 0.22, 9.49], [4.81, 1.61, 8.83], [7.89, 2.56, 2.23], [5.21, 8.51, 4.59], [6.7, 0.1, 4.38], [9.53, 0.07, 0.85], [3.68, 0.15, 5.19], [6.11, 2.32, 0.46], [0.26, 4.63, 9.62], [3.07, 8.01, 1.04], [8.58, 9.6, 3.14], [1.26, 5.68, 7.47], [2.83, 10.4, 7.58], [5.5, 7.22, 2.38], [1.04, 9.52, 1.63], [4.82, 2.16, 2.55], [8.57, 5.02, 0.45], [4.21, 10.11, 2.52], [6.46, 5.29, 6.22], [7.1, 5.22, 2.85], [3.31, 2.62, 5.01], [5.31, 4.73, 0.98], [0.65, 0.46, 8.96], [0.68, 3.16, 4.78], [6.96, 3.11, 8.2], [4.43, 9.72, 10.15], [10.5, 2.83, 1.45], [10.37, 7.57, 3.15], [2.05, 8.32, 6.3], [10.04, 6.58, 5.49], [5.7, 9.99, 7.37], [2.07, 1.87, 2.89], [1.56, 2.72, 7.94], [0.36, 0.73, 6.25], [6.66, 5.27, 9.32], [7.7, 8.09, 10.47], [4.37, 6.78, 6.08], [10.06, 4.9, 2.9], [2.13, 4.88, 1.85], [8.32, 0.76, 7.17], [8.5, 2.07, 4.94], [1.68, 9.63, 4.07], [4.26, 4.66, 8.12], [7.51, 7.35, 4.9], [1.72, 8.45, 9.07], [8.81, 4.49, 4.92], [6.94, 7.7, 7.79], [9.4, 3.52, 7.23], [6.52, 10.41, 1.42], [5.91, 1.92, 6.28], [9.75, 9.1, 5.86], [9.01, 2.34, 9.67], [4.23, 5.11, 3.46], [3.28, 3.22, 10.03], [2.55, 6.18, 9.93]], "Ti": [[6.44, 0.98, 7.82], [6.25, 3.52, 2.4], [2.66, 9.09, 2.56], [3.35, 8.07, 9.79]], "Zr": [[1.8, 1.09, 4.76], [8.89, 0.1, 4.82], [0.87, 9.57, 7.42], [5.3, 3.55, 9.59], [8.67, 7.59, 6.78], [9.96, 1.68, 7.93], [0.84, 1.0, 1.49], [0.11, 4.72, 6.06], [0.4, 6.82, 9.09], [8.54, 4.36, 9.11], [7.96, 1.25, 0.52], [2.7, 1.28, 8.94], [4.09, 9.0, 6.3], [3.79, 6.17, 1.61], [6.54, 9.11, 3.04], [6.22, 8.9, 9.38], [5.53, 6.43, 4.49], [1.21, 7.53, 4.62], [5.09, 1.44, 4.49], [7.34, 3.42, 6.05], [2.53, 3.98, 3.75], [2.33, 4.46, 8.75], [9.64, 8.65, 1.51], [6.91, 6.33, 0.79], [0.21, 4.89, 1.06]]}}, "density": {"method": "The volume that VASP's r²SCAN+rVV10 gave after the learned potential's quench.", "known_error": "It was 4% from the measured density (root mean square) in 45 oxide glasses and dense films.", "g_per_cm3": 5.95}, "thermal_conductivity": {"method": "Calculated by the harmonic theory of Allen and Feldman, in r²SCAN+rVV10 without spin, by our plane-wave PAW DFT code. That relaxed the cell's atoms again at its volume, to 0.003 eV/Å, and found its force constants by perturbation theory, at 500 eV and Γ. They were interpolated to 4×4×4 wavevectors, with the long-ranged forces of the Born charges. A mode's diffusivity sums its couplings to the others by the heat flux, and we gave that sum's delta function a Gaussian's standard deviation of 1.2 meV, which is four spacings of the lower half of the modes. The modes have Bose–Einstein statistics, and the structure is frozen at every temperature. Anharmonicity, the long free paths of sound waves, any electrons' heat and a film's interfaces are left out.", "known_error": "It usually reads low, and it failed its check on films. For about 55 bulk oxide glasses at room temperature, it gave a median 0.8 of the measured value, and 0.65 to 1.1 for eight in ten. About a quarter of those were measured as diffusivities, which we multiplied by our own heat capacities. For 19 oxide and nitride films the median was 0.8 too, but that range was 0.5 to 1.6, and it predicted the changes between one laboratory's films no better than assuming none. In–Zn and In–Ga–Zn oxides read 0.45 to 0.75, and no oxide of Hf or Zr could be checked. Other temperatures are nearly unchecked, and the cold values can be much lower still, as Si₃N₄'s was at 100 K.", "at_300_k_w_per_m_k": 1.05, "along_x_y_and_z_at_300_k_w_per_m_k": [1.03, 1.12, 1.01], "by_temperature_w_per_m_k": {"100 K": 0.486, "150 K": 0.706, "200 K": 0.865, "250 K": 0.976, "300 K": 1.05, "400 K": 1.15, "500 K": 1.2, "600 K": 1.23}}, "dielectric_response": {"method": "Perturbation theory in r²SCAN+rVV10 by our DFT code, on a shifted 2×2×2 mesh, with the ions' part from the harmonic modes at Γ. One soft mode can dominate that part in a cell.", "known_error": "These weren't themselves checked against measurements. In 356 oxide cells both constants were a median 2% above those of a method in VASP, whose static constant erred by about 25% against measured oxides. That one was 1.6 to 1.8 times too high for five of nine films with much La or Zr, and only 0.4 to 0.6 of the four highest measured constants, those of Nb₂O₅, SrTa₂O₆, LaLuO₃ and a bismuth borate.", "electronic_dielectric_constant": 4.94, "static_dielectric_constant": 28.4, "mean_born_charges_e": {"Hf": 5.17, "O": -2.63, "Ti": 5.24, "Zr": 5.29}}, "notes_on_the_results": {"remarks": ["1 of the 6 melts showed Bragg peaks at first, and ended amorphous only when cooled again, faster."]}, "run_times": ["r²SCAN+rVV10 relaxation, perturbation theory with a field and Allen–Feldman sums in our DFT code (99 atoms): 617 s on 16 vCPUs (AMD EPYC)."]}